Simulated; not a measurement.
{"formula": "KAlSi3O8", "space_group": "P-1", "property": "effective masses", "method": {"name": "r²SCAN without spin–orbit coupling or phonons, as the bare bands' conductivity masses, averaged over each edge's carriers at 300 K", "program": "The DFT code and BoltzTraP2 26.3.1", "known_error": "We have no test on bands as narrow as its holes', whose masses depend strongly on the functional, and whose real carriers often hop as small polarons, while in our tests the electrons' masses of 12 semiconductors were 8% off HSE06's."}, "notes": ["A carrier's mass is the harmonic mean over directions.", "The distance to the next band is the least at one k-point, among the states within 0.1 eV of the edge.", "Values are capped at 50 mₑ. A heavier mass is only rough, and the interpolation's noise can make it far too light.", "Coordinates of k are in the reciprocal axes of the conventional cell.", "The remaining notes are on the crystal's structure and ground state.", "The gap in r²SCAN is typically 20 to 30% too narrow, by our tests."], "structure": {"cell": {"a": 7.244, "b": 7.635, "c": 7.938, "alpha": 113.02, "beta": 104.31, "gamma": 103.66}, "sites": [["K", "2i", 0.135, 0.2891, 0.2728], ["Al", "2i", 0.2171, 0.823, 0.1981], ["Si", "2i", 0.2325, 0.1901, 0.8303], ["Si", "2i", 0.3398, 0.5905, 0.8313], ["Si", "2i", 0.3507, 0.8196, 0.5912], ["O", "2i", 0.0174, 0.144, 0.8558], ["O", "2i", 0.2204, 0.6742, 0.9687], ["O", "2i", 0.241, 0.9744, 0.6901], ["O", "2i", 0.2511, 0.715, 0.3547], ["O", "2i", 0.2703, 0.3421, 0.7342], ["O", "2i", 0.2848, 0.6292, 0.6407], ["O", "2i", 0.4048, 0.069, 0.314], ["O", "2i", 0.4119, 0.3016, 0.0508]], "relaxed_in": "r²SCAN", "starting_structure": "a calculated one from the Materials Project"}, "values": {"electron_mass_mₑ": 0.51, "electron_density_of_states_mass_mₑ": 0.51, "effective_density_of_conduction_states_at_300_K_per_cm3": 9e+18, "conduction_bottom_at": "Γ", "distance_to_the_next_conduction_band_eV": 2.58, "hole_mass_mₑ": 6.4, "hole_masses_by_direction_mₑ": {"at 5° from [111]": 2.5, "at 13° from [1−1−1]": 16, "at 14° from [01−1]": "over 50"}, "hole_density_of_states_mass_mₑ": 8.5, "effective_density_of_valence_states_at_300_K_per_cm3": 6.2e+20, "valence_top_at": "zone-boundary point k = (0.5, 0, −0.5)", "distance_to_the_next_valence_band_eV": 0.05}, "ground_state": {"method": "r²SCAN", "program": "dft", "energy_above_hull_meV_per_atom": 0, "magnetic_order": "none"}, "notes_on_the_results": {"notes": ["Holes, whose edge lies at the zone-boundary point k = (0.5, 0, −0.5): 2.53 mₑ at 5° from [111], 16.5 at 13° from [1−1−1] and 70 at 14° from [01−1], with a harmonic mean of 6.39. Their density-of-states mass, with all bands and valleys, is 8.45 mₑ. At the edge's own wavevector, the next band lies 0.14 eV lower. Among the states within 0.1 eV of the edge, that vertical distance falls to about 0.05 eV."]}, "run_times": {"this_property": ["r²SCAN single point with band energies, 5 runs (26 atoms, 36 k-points): from 16 s (bands at 92 k-points) to 24 s (bands at 320 k-points) on 16 vCPUs (AMD EPYC), summing to 98 s.", "BoltzTraP2, band interpolation and Boltzmann transport (26 atoms, 6 bands, 577 irreducible k-points): 12 s on 4 vCPUs (AMD EPYC).", "Together these used 27 vCPU-minutes."]}}